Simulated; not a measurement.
{"property": "energy of a planar fault", "host": "Ru", "host_structure": "hcp", "fault": "I2 stacking fault on (0 0 0 1)", "condition": "+3% of normal strain", "series": ["The I2 stacking fault on (0 0 0 1) in hcp Ru, by normal strain"], "definition": "The energy is the excess over the perfect crystal, for each unit of the fault's area. The strain lies along the normal, with the plane's lattice held. Every functional's energy is at r²SCAN's constant normal stress, and counts the work done against that, which is most of the strain's effect, so their agreement on it says little.", "method": "r²SCAN, with plane waves and PAW, in a periodic cell of 12 atoms with no vacuum, and one fault in its 26 Å. The stacking defines the structure, so none was searched for. The atoms and the cell relaxed along the normal, keeping the threefold symmetry. The plane waves faded out smoothly about a cutoff of 450 eV, with Gaussian smearing of 0.2 eV, and energies are taken to zero width. It was relaxed on 23×23×3 (generalised) k-points, and its energy is on 41×41×5 (generalised). The DFT code's search for lower electronic states ran on each final structure, and included magnetic ones. PBEsol, RPBE and LDA repeated it as single points on r²SCAN's structures, at 360, 360 and 360 eV. The structures were scaled by 0.996 for PBEsol, 1.011 for RPBE and 0.990 for LDA, which brings the pure host to that functional's own volume. There is no spin–orbit coupling, and no vibration or temperature. Neighbours are listed out to 3.22 Å, or to 1.22 times the nearest one's distance if that is more.", "known_errors": "Against measured intrinsic faults in eight fcc metals, three of them from compilations, the median error was 7% (11 mJ/m²) in r²SCAN, 9% in PBEsol and 21% in RPBE. Other stackings weren't checked, nor any hcp metal but Co. Cells half as long again moved 14 faults' energies by 1.2 mJ/m² (0.5%) on average, and at most by 9 (2.5%). A metal's expansion is an estimate, corrected by the finer mesh's stress and a guessed stiffness, and can differ by 0.05 Å from its relaxed structure's. The effect of strain or of carriers hasn't been checked against measurements.", "fault_energy_mJ_per_m2": {"r2SCAN": 508, "PBEsol": 505, "RPBE": 425, "LDA": 531}, "agreement": "The methods agree on the sign. They span 106, or 22% of their mean size.", "at_the_fault_r2SCAN": {"energy_for_each_cell_of_the_plane_meV": 200.8, "area_of_that_cell_ang2": 6.33, "on_the_coarser_mesh_mJ_per_m2": 518, "expansion_along_the_normal_ang": 0.09, "layers_by_cubic_or_hexagonal_stacking": "hhhhhcchhhhh", "nearest_inequivalent_atoms": [{"element": "Ru", "height_ang": -3.35, "stacking": "hexagonal", "neighbours_ang": "3 Ru at 2.678, 3 Ru at 2.688, 6 Ru at 2.704", "bader_charge_e": 0.01}, {"element": "Ru", "height_ang": -1.16, "stacking": "cubic", "neighbours_ang": "3 Ru at 2.688, 6 Ru at 2.704, 3 Ru at 2.795", "bader_charge_e": -0.01}]}, "perfect_crystal_r2SCAN": {"space_group": "P6_3/mmc (194)", "unstrained_cell_to_which_the_indices_refer": {"a_ang": 2.704, "b_ang": 2.704, "c_ang": 4.263, "alpha": 90.0, "beta": 90.0, "gamma": 120.0}, "bulk_modulus_at_fixed_shape_and_sites_GPa": 338, "stress_xx_yy_zz_GPa_tension_positive": [4.9, 4.9, 18.4], "atoms": [{"element": "Ru", "neighbours_ang": "6 Ru at 2.694, 6 Ru at 2.704", "bader_charge_e": 0.0}]}, "structure_r2SCAN": {"space_group": "R-3m (166)", "cell_ang": [[2.704, 0.0, 0.0], [1.352, 2.342, 0.0], [-1.352, -0.781, 26.436]], "atoms_ang": ["Ru 0.000 0.000 -0.046", "Ru 1.352 0.781 2.147", "Ru 0.000 0.000 4.343", "Ru 1.352 0.781 6.551", "Ru 0.000 0.000 8.727", "Ru 1.352 0.781 10.915", "Ru 2.704 1.561 13.233", "Ru 0.000 0.000 15.421", "Ru 2.704 1.561 17.597", "Ru 0.000 0.000 19.805", "Ru 2.704 1.561 22.001", "Ru 0.000 0.000 24.194"]}, "run_times": ["r²SCAN relaxation of the perfect crystal, in the DFT code (2 atoms): 19 s on 8 vCPUs (AMD EPYC).", "r²SCAN relaxation of a fault, with single points of it and of the perfect crystal, in the DFT code (12 atoms): 256 s on 16 vCPUs (AMD EPYC).", "PBEsol search for the perfect crystal's volume, in the DFT code (2 atoms): 7 s on 8 vCPUs (AMD EPYC).", "PBEsol single points on r²SCAN's structures, in the DFT code (12 atoms): 77 s on 16 vCPUs (AMD EPYC).", "RPBE search for the perfect crystal's volume, in the DFT code (2 atoms): 9 s on 8 vCPUs (AMD EPYC).", "RPBE single points on r²SCAN's structures, in the DFT code (12 atoms): 84 s on 16 vCPUs (AMD EPYC).", "LDA search for the perfect crystal's volume, in the DFT code (2 atoms): 7 s on 8 vCPUs (AMD EPYC).", "LDA single points on r²SCAN's structures, in the DFT code (12 atoms): 78 s on 16 vCPUs (AMD EPYC)."]}